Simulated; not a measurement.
{"formula": "BaPuO3", "space_group": "Pnma", "property": "effective masses", "method": {"name": "r²SCAN without spin–orbit coupling or phonons, as the bare bands' conductivity masses, averaged over each edge's carriers at 300 K", "program": "The DFT code and BoltzTraP2 26.3.1", "known_error": "We have no test on magnets or on bands as narrow as its electrons', whose masses depend strongly on the functional, and whose real carriers often hop as small polarons."}, "notes": ["A carrier's mass is the harmonic mean over directions.", "The distance to the next band is the least at one k-point, among the states within 0.1 eV of the edge.", "A density-of-states mass is that of one band with both spins which would hold as many carriers.", "The moments are held in their order, which a real crystal may have lost at 300 K. Another order, even of nearly the same energy, can halve or double a heavy mass.", "In reality an actinide's 5f bands are much changed by spin–orbit coupling and by correlation, which are left out, so the figures for any edge that is made of them are only a rough guide.", "The remaining notes are on the crystal's structure and ground state.", "A partly filled 5f shell has several states in r²SCAN, and a calculation can end in one that is up to 0.1 eV per atom above the lowest, with another gap and another ranking of the magnetic orders.", "r²SCAN puts the filled 5f levels of plutonium too high and the empty ones too low, so the real gap may be much wider than r²SCAN's, as it was by 1.5 to 2 eV in our tests of three dioxides.", "r²SCAN can choose the wrong magnetic order, or give one to a crystal that really has none."], "caution": "Some of these results are doubtful; see the notes after them.", "structure": {"cell": {"a": 6.188, "b": 8.759, "c": 6.216}, "sites": [["Ba", "4c", 0.0169, 0.25, 0.4905], ["Pu", "4a", 0, 0, 0], ["O", "4c", 0.4846, 0.25, 0.5722], ["O", "8d", 0.2323, 0.5428, 0.731]], "relaxed_in": "r²SCAN", "starting_structure": "a measured one from the Crystallography Open Database"}, "values": {"electron_mass_mₑ": 4.7, "electron_masses_by_direction_mₑ": {"along c": 4.0, "along a": 4.4, "along b": 6.2}, "electron_density_of_states_mass_mₑ": 4.0, "effective_density_of_conduction_states_at_300_K_per_cm3": 2e+20, "conduction_bottom_at": "Γ", "distance_to_the_next_conduction_band_of_its_spin_eV": 0.0, "distance_to_the_conduction_bottom_of_the_other_spin_eV": 1.12, "hole_mass_mₑ": 2.4, "hole_masses_by_direction_mₑ": {"along a": 2.1, "along c": 2.2, "along b": 2.9}, "hole_density_of_states_mass_mₑ": 1.3, "effective_density_of_valence_states_at_300_K_per_cm3": 3.9e+19, "valence_top_at": "Γ", "distance_to_the_next_valence_band_of_its_spin_eV": 0.08, "distance_to_the_valence_top_of_the_other_spin_eV": 1.96}, "ground_state": {"method": "r²SCAN", "program": "dft", "energy_above_hull_meV_per_atom": 0, "magnetic_order": "ferromagnetic", "kind_of_order_is_decided_in_this_method": false}, "notes_on_the_results": {"notes": ["The gap of these bands, 0.78 eV, is well under HSE06's, 2.56, so their edges may be other states than the real ones, or have other shapes.", "The remaining notes are on the crystal's structure and ground state.", "The ground state's moments on plutonium are the spins alone, without the orbital moments that spin–orbit coupling brings. The real moments on plutonium, and their order, may be quite different, or they may vanish.", "The magnetic order is undecided, since the lowest states are too close to rank with confidence.", "The gap depends on the order: in r²SCAN and on the same k-points, another state, with opposed spins and no net moment, has a gap that is 0.06 eV wider."]}, "run_times": {"this_property": ["r²SCAN single point with band energies, 5 runs (20 atoms, 144 k-points, spin-polarised): from 4.9 min (bands at 36 k-points) to 17 min (bands at 207 k-points) on 16 vCPUs, summing to 39 min.", "BoltzTraP2, band interpolation and Boltzmann transport (20 atoms, 14 bands, 470 irreducible k-points): 6 s on 4 vCPUs (AMD EPYC).", "Together these used 10 vCPU-hours."]}}